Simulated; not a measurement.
{"formula": "C6H4N2O6", "space_group": "P2_1/c", "property": "orbital make-up of the electronic states", "method": {"name": "r²SCAN+rVV10, with Löwdin's projections of the states", "program": "our DFT code", "known_error": "In our tests on 61 crystals, our DFT code and VASP agreed within 0.05 eV on a centre and 1 point on a share nine times in ten, but another choice of orbitals often changes a share by 10 to 60% of itself, and typically moves a centre by 0.1 eV, or by 0.3 for an early metal's d and 0.7 for a metal's p."}, "notes": ["Our DFT code projects the states on free atoms' orbitals, made orthogonal by Löwdin's method, and our own script averages over energy, so counts and shares are approximate.", "A shell's centre is the mean energy of the middle 80% of its filled states, over all its element's atoms, and its marks are the means around their 10% and 90% points. Its count includes its share of the bonds, so a formally empty shell has one too.", "Energies are from the valence-band top, and states are counted down to −12 eV. A shell may have gaps between its marks, so its centre is a mean and needn't be a level. Weight in a distant band can pull a mark far out, and the centre too.", "The shares of the highest filled and the lowest empty state are means over any states that are degenerate with them. Those within 0.3 eV can differ, since a flatter band nearby can outweigh that state.", "The rest of the states lies in shells that aren't named, such as most elements' outer s, or in no orbital, as between the atoms.", "The remaining notes are on the crystal's structure and ground state.", "In a crystal of molecules, the gap in r²SCAN+rVV10 was typically 35 to 45% narrower than by G₀W₀ in our tests."], "caution": "Some of these results are doubtful; see the notes after them.", "values": {"filled_shells": {"C 2p": {"electrons_per_atom": 2.5, "centre_eV": -5.01, "lower_mark_eV": -9.6, "upper_mark_eV": -0.5}, "H 1s": {"electrons_per_atom": 0.5, "centre_eV": -6.56, "lower_mark_eV": -10.1, "upper_mark_eV": -3.6}, "O 2p": {"electrons_per_atom": 4.4, "centre_eV": -3.87, "lower_mark_eV": -8.5, "upper_mark_eV": -1.1}, "N 2p": {"electrons_per_atom": 1.8, "centre_eV": -7.73, "lower_mark_eV": -8.6, "upper_mark_eV": -6.2}}, "shares_within_0.3_eV_of_the_valence_band_top_percent": {"C 2p": 64, "O 2p": 34, "N 2p": 1, "the rest": 1}, "shares_within_0.3_eV_of_the_conduction_band_bottom_percent": {"O 2p": 47, "N 2p": 29, "C 2p": 22, "the rest": 2}, "shares_of_the_highest_filled_state_percent": {"C 2p": 70, "O 2p": 29, "the rest": 1}, "shares_of_the_lowest_empty_state_percent": {"O 2p": 47, "N 2p": 29, "C 2p": 21, "the rest": 3}}, "structure": {"cell": {"a": 11.614, "b": 4.879, "c": 12.196, "beta": 89.78}, "sites": [["C", "4e", 0.1335, 0.1564, 0.4661], ["C", "4e", 0.1723, 0.2031, 0.0577], ["C", "4e", 0.1994, 0.569, 0.926], ["C", "4e", 0.2754, 0.2293, 0.6083], ["C", "4e", 0.3002, 0.6455, 0.9775], ["C", "4e", 0.3385, 0.5003, 0.0675], ["H", "4e", 0.024, 0.1279, 0.3535], ["H", "4e", 0.122, 0.0337, 0.0891], ["H", "4e", 0.35, 0.6842, 0.446], ["H", "4e", 0.3851, 0.1819, 0.2164], ["O", "4e", 0.0366, 0.2395, 0.4202], ["O", "4e", 0.0747, 0.6481, 0.7838], ["O", "4e", 0.2211, 0.5813, 0.3023], ["O", "4e", 0.3098, 0.1153, 0.1904], ["O", "4e", 0.4856, 0.0622, 0.6903], ["O", "4e", 0.4966, 0.7194, 0.5781], ["N", "4e", 0.1641, 0.722, 0.8324], ["N", "4e", 0.4458, 0.5802, 0.1144]], "relaxed_in": "r²SCAN+rVV10", "starting_structure": "a measured one from the Crystallography Open Database"}, "ground_state": {"method": "r²SCAN+rVV10", "program": "our DFT code", "energy_above_hull_meV_per_atom": 518, "magnetic_order": "none"}, "notes_on_the_results": {"notes": ["What a shell has below the lowest energy that is counted, as in the 2s bands of N, O and F, is left out, so its count can be short. That limit may run through a band here, so the marks and centres of H 1s may depend on it.", "The remaining notes are on the crystal's structure and ground state.", "Its volume ends 7% smaller than in the measured structure from which it began. The calculation leaves out thermal and zero-point expansion."]}, "run_times": {"this_property": ["Our DFT code, r²SCAN+rVV10 single point with density of states (72 atoms, 45 k-points, 300-point k-mesh for the density of states): 4.0 min on 16 vCPUs (Intel Xeon)."]}}